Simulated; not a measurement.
{"formula": "NaTcF5", "space_group": "C2/c", "property": "refractive index and optical absorption", "method": {"name": "r²SCAN by independent particles, moved to HSE06's gap, without excitons, local fields, phonons or spin–orbit coupling", "program": "dft", "known_error": "We have no test on magnets, and in our tests on 54 other crystals with direct gaps over 1.2 eV, it missed the refractive index measured below the gap by 3% on average."}, "notes": ["In a magnet one shift for all transitions is crude, and those within an ion's own shell, which colour many such crystals, are missing.", "The onsets share the error of HSE06's gap. In our one test on a magnet of a 4d or 5d metal HSE06's gap was about 2 eV wider than the measured one, and in 44 magnetic insulators of 3d metals it missed by 0.7 eV on average.", "Coordinates of k are in the reciprocal axes of the conventional cell.", "The remaining notes are on the crystal's structure and ground state.", "r²SCAN can choose the wrong magnetic order, or give one to a crystal that really has none."], "caution": "Some of these results are doubtful; see the notes after them.", "structure": {"cell": {"a": 9.079, "b": 6.619, "c": 7.741, "beta": 115.23}, "sites": [["Na", "4e", 0, 0.4755, 0.25], ["Tc", "4a", 0, 0, 0], ["F", "4e", 0, 0.0711, 0.25], ["F", "8f", 0.0215, 0.2858, 0.9733], ["F", "8f", 0.2308, 0.0321, 0.6218]], "relaxed_in": "r²SCAN", "starting_structure": "a calculated one from the Alexandria database"}, "values": {"refractive_index_at_long_wavelengths": 1.52, "electronic_permittivity": 2.32, "refractive_index_at_589_nm": 1.54, "refractive_index_at_589_nm_by_polarisation": {"at 3° from c": 1.51, "along b": 1.55, "nearly perpendicular to the bc plane": 1.56}, "birefringence_at_long_wavelengths": 0.052, "birefringence_at_589_nm": 0.048, "abbe_number": 38, "onset_of_direct_absorption_at_1_per_μm_eV": 4.32, "onset_above_band_gap_eV": 0.83, "onset_of_direct_absorption_at_10_per_μm_eV": 4.47, "direct_absorption_at_589_nm_per_μm": 0, "efficiency_of_an_ideal_solar_cell_0.5_μm_thick_by_direct_absorption_percent": 0.0}, "ground_state": {"method": "r²SCAN", "program": "dft", "energy_above_hull_meV_per_atom": 14, "magnetic_order": "antiferromagnetic"}, "notes_on_the_results": {"notes": ["Every transition is moved up by 1.60 eV, which makes the least direct gap 3.51 eV, as in HSE06. That is also its band gap, to within 0.02 eV.", "The transition across r²SCAN's least direct gap, at the zone-boundary point k = (1, 0, 0), is forbidden or nearly so: its Kane energy 2|p|²/m is under 0.01 eV. No transition at that point up to 3.0 eV higher has a mean Kane energy of 1 eV.", "Direct absorption that is under 1 per μm, but can still matter in a thick piece, begins at the least direct gap of 3.51 eV.", "Some polarisation reaches 1 per μm at 4.00 eV, but from 5.62 to 6.53 eV none does, and only at 6.58 eV do they all. The first polarisation lies nearly perpendicular to the ab plane and the last perpendicular to the bc plane, 57° apart. In between, the strongest absorption falls back to 0.00 per μm, at 5.75 eV.", "Up to 11 eV, the mean ε₂, smoothed by 0.1 eV, has 5 peaks, of which the lowest in energy and the most prominent are 0.86 at 4.5 eV, 3.0 at 7.2 eV, 3.2 at 7.6 eV and 3.9 at 10.2 eV.", "A weaker band lies below the main absorption, and the onset at 1 per μm may be either's.", "The remaining notes are on the crystal's structure and ground state.", "Without a U, the gap in r²SCAN of a compound with moments on an open d shell can be several times too narrow."]}, "run_times": {"this_property": ["HSE06 single point with band energies (14 atoms, 45 k-points, bands at 5 k-points, spin-polarised): 20 s on 16 vCPUs (AMD EPYC).", "r²SCAN single point with independent-particle optics (14 atoms, 192 k-points, 114 bands, k·p interpolation between the k-points, spin-polarised): 2.1 min on 16 vCPUs (Intel Xeon).", "r²SCAN single point with independent-particle optics (14 atoms, 192 k-points, 1 k-point for the optics, 31 empty bands, spin-polarised): 34 s on 16 vCPUs (AMD EPYC).", "Together these used 47 vCPU-minutes."]}}